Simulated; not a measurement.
{"formula": "BiScNbO6", "space_group": "P4_2nm", "property": "relaxed structure and formation energy", "method": {"name": "r²SCAN", "program": "dft", "known_error": "On oxides and halides in our tests, it missed measured formation enthalpies by 0.07 eV per atom and volumes by 1% on average. Its competing phases and elements may have used any of our builds. Put on one zero, their energies agreed within 0.13 meV per atom in nine of ten, but about one magnetic run in fifty ended in another state."}, "notes": ["A learned potential took the relaxation's first steps, and DFT finished it. No distortion of lower symmetry was looked for, except any that an order of spins or orbitals brings, so the crystal may be unstable against one.", "The values with spin–orbit coupling rest on a further run, with no atom moved. All the others leave it out. In our tests on four compounds of Pb, formation energies lay 0.12 eV per atom below measured enthalpies on average without the coupling, and 0.03 below with it.", "The hull is built from a list of measured and predicted phases of these elements, in the same method. Most of those were relaxed by a learned potential and then loosely by DFT, which in a few left the potential's cell as it was.", "In our tests the cohesive energies of 22 transition metals missed by 0.4 eV per atom on average, and a compound carries its elements' errors in proportion.", "Without spin–orbit coupling, which lowers free atoms of Tl, Pb, Bi and Po, the cohesive energy is too high.", "The states at the Fermi level are averaged over about 0.1 eV.", "A label such as O1 counts that element's sites, in the structure's order.", "The formation energy is relative to rhombohedral Bi, hcp Sc (ferromagnetic in r²SCAN, unlike the real metal; the moments lower that metal by about 40 meV per Sc atom), bcc Nb and O₂ molecules.", "Our list of phases has no other structure of this formula, so none was compared."], "caution": "Some of these results are doubtful; see the notes after them.", "structure": {"cell": {"a": 4.864, "c": 9.818}, "sites": [["Bi", "2a", 0, 0, 0], ["Sc", "2a", 0, 0, 0.3297], ["Nb", "2a", 0, 0, 0.6667], ["O", "4c", 0.1814, 0.1814, 0.5021], ["O", "4c", 0.1958, 0.1958, 0.8109], ["O", "4c", 0.2086, 0.2086, 0.1696]], "relaxed_in": "r²SCAN", "before_relaxation": {"source": "a calculated one from the Alexandria database", "space_group": "P4_2nm", "cell": {"a": 4.935, "c": 9.918}, "sites": [["Bi", "2a", 0, 0, 0], ["Sc", "2a", 0, 0, 0.3296], ["Nb", "2a", 0, 0, 0.6668], ["O", "4c", 0.1801, 0.1801, 0.5014], ["O", "4c", 0.1966, 0.1966, 0.811], ["O", "4c", 0.208, 0.208, 0.1708]]}}, "values": {"formation_energy_eV_per_atom": -2.517, "energy_above_hull_meV_per_atom": 92, "cohesive_energy_eV_per_atom": 5.83, "band_gap_eV": 0.0, "states_at_fermi_level_per_eV_per_atom": 0.18, "unenhanced_sommerfeld_coefficient_mJ_per_K2_per_mol_of_atoms": 0.42, "density_g_per_cm3": 6.33, "volume_Å3_per_atom": 12.9, "magnetic_order": "none", "formation_energy_with_spin_orbit_eV_per_atom": -2.461, "band_gap_with_spin_orbit_eV": 0.0, "states_at_fermi_level_with_spin_orbit_per_eV_per_atom": 0.18, "dimensions_of_bonding": 3, "is_polar": true, "nearest_neighbours_Å": {"Nb–O": 1.95, "Sc–O": 2.1, "Bi–O": 2.19}, "neighbours": {"Bi": "6 O (2 at 2.19, 2 at 2.20 and 2 at 2.29 Å) [BiO₆ octahedron, angles 72 to 103°]", "Sc": "6 O (4 at 2.10 and 2 at 2.13 Å) [ScO₆ octahedron, angles 73 to 101°]", "Nb": "6 O (2 at 1.95, 2 at 2.00 and 2 at 2.04 Å) [NbO₆ octahedron, angles 75 to 99°]", "O1": "1 Nb at 2.04 Å, 1 Sc at 2.10 Å and 1 Bi at 2.19 Å", "O2": "1 Nb at 1.95 Å, 1 Sc at 2.10 Å and 1 Bi at 2.29 Å", "O3": "1 Nb at 2.00 Å, 1 Sc at 2.13 Å and 1 Bi at 2.20 Å"}, "shortest_distances_of_other_pairs_Å": {"Bi–Sc": 3.24, "Bi–Nb": 3.27, "Sc–Nb": 3.31}, "lowest_mixture_of_other_formulas": [{"formula": "Bi6ScNb3O18", "space_group": "P1", "share_of_atoms": 0.518, "formation_energy_eV_per_atom": -2.18, "structure_is_by_analogy": true}, {"formula": "ScNbO4", "space_group": "P2/c", "share_of_atoms": 0.333, "formation_energy_eV_per_atom": -3.36, "structure_is_from": "the Materials Project"}, {"formula": "Sc2O3", "space_group": "Ia-3", "share_of_atoms": 0.093, "formation_energy_eV_per_atom": -3.857, "structure_is_from": "the Materials Project"}, {"formula": "O2", "space_group": "C2/m", "share_of_atoms": 0.056, "formation_energy_eV_per_atom": -0.028, "structure_is_from": "the Materials Project"}], "energy_above_that_mixture_meV_per_atom": 92}, "notes_on_the_results": {"notes": ["Through its 6 O, Bi shares edges with 1 Sc and 1 Nb, and corners with 4 Sc and 4 Nb. Through its 6 O, Sc shares edges with 1 Bi and 1 Nb, and corners with 4 Bi and 4 Nb. Through its 6 O, Nb shares edges with 1 Bi and 1 Sc, and corners with 4 Bi and 4 Sc.", "No lower state came from starting with parallel spins.", "Its electrons could fill whole bands, but these overlap the next by at least 0.87 eV.", "By the formula's charges, its Bi has a partly filled s shell, so in the real crystal those ions may split into two valences and open a gap. In our tests BaBiO₃, SrBiO₃ and BiO₂ were metals with one Bi site, but had gaps in lower forms with two."]}, "run_times": {"relaxation_and_ground_state": ["The learned potential PET-MAD, first guess at the structure, which DFT may not use (18 atoms): 11 s on 4 vCPUs (Intel Xeon).", "r²SCAN single point, 4 runs (18 atoms): from 10 s (128 k-points, light settings) to 28 s (128 k-points, spin-polarised, light settings) on 4 vCPUs (AMD EPYC), summing to 85 s.", "r²SCAN relaxation (18 atoms, 192 k-points, 6 steps): 17 s on 16 vCPUs (AMD EPYC).", "r²SCAN single point (18 atoms, 128 k-points, spin-polarised, light settings): 23 s on 4 vCPUs (AMD EPYC).", "r²SCAN single point with band energies (18 atoms, 192 k-points, bands at 121 k-points): 20 s on 16 vCPUs (AMD EPYC).", "r²SCAN single point with density of states (18 atoms, 72 k-points, 576-point k-mesh for the density of states): 15 s on 16 vCPUs (AMD EPYC).", "r²SCAN+SOC single point with density of states (18 atoms, 72 k-points, 576-point k-mesh for the density of states): 33 s on 16 vCPUs (AMD EPYC).", "Together these used 31 vCPU-minutes."]}}